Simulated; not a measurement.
{"formula": "Cr4Mn5Al", "space_group": "P4/mmm", "property": "magnetic ordering temperature, exchange couplings and magnons", "method": {"name": "r²SCAN linear response, with a classical Monte Carlo", "program": "The DFT code and UppASD 6.0.2"}, "notes": ["The spins are turned slightly, with all the electrons free to relax, and the energy is mapped on E = −Σ J e·e over pairs of unit vectors, so a positive J favours parallel spins.", "The model leaves out anisotropy, which can hold a collinear order against a small gain.", "The Curie–Weiss temperature is much rougher than an ordering temperature, and can have the wrong sign where couplings compete.", "A coupling's neighbours are the number of such pairs that an atom of its first site has, on average.", "An element's sites are numbered as they come in the structure.", "The remaining notes are on the crystal's structure and ground state.", "r²SCAN puts the magnetic metals Cr, Fe and Co too low in energy beside many of their compounds, so one that has been made can seem unstable, most of all where that element is among its competing phases.", "r²SCAN can give a metal moments that are too large, or that the real one lacks, and can choose the wrong order.", "r²SCAN's large moments on Cr or Mn made several metals' volumes over 5% too large in our tests."], "caution": "Some of these results are doubtful; see the notes after them.", "structure": {"cell": {"a": 3.06, "c": 15.161}, "sites": [["Cr", "2g", 0, 0, 0.1003], ["Cr", "2g", 0, 0, 0.3013], ["Mn", "1c", 0.5, 0.5, 0], ["Mn", "2h", 0.5, 0.5, 0.2015], ["Mn", "2h", 0.5, 0.5, 0.3965], ["Al", "1b", 0, 0, 0.5]], "relaxed_in": "r²SCAN", "starting_structure": "a calculated one from the Alexandria database"}, "values": {"curie_temperature_K": null, "mean_field_temperature_K": 1830, "curie_weiss_temperature_K": -3550, "model_keeps_the_order": false, "magnon_bandwidth_meV": null, "mean_spins_with_what_they_induce_μB": {"Cr1": 3.09, "Cr2": 2.88, "Mn1": 3.77, "Mn2": 3.76, "Mn3": 3.58}, "chief_couplings": [{"pair": "Cr2–Mn3", "distance_Å": 2.6, "neighbours": 4, "spins": "opposed", "J_meV": -55.4}, {"pair": "Cr2–Mn3", "distance_Å": 5.07, "neighbours": 4, "spins": "opposed", "J_meV": -24.0}, {"pair": "Cr2–Mn2", "distance_Å": 2.64, "neighbours": 4, "spins": "opposed", "J_meV": -62.2}, {"pair": "Cr1–Mn1", "distance_Å": 2.64, "neighbours": 4, "spins": "opposed", "J_meV": -75.7}, {"pair": "Cr1–Mn2", "distance_Å": 2.65, "neighbours": 4, "spins": "opposed", "J_meV": -80.4}, {"pair": "Mn2–Mn3", "distance_Å": 2.96, "neighbours": 1, "spins": "parallel", "J_meV": 6.4}, {"pair": "Cr1–Cr1", "distance_Å": 3.04, "neighbours": 1, "spins": "parallel", "J_meV": -27.8}, {"pair": "Cr1–Cr1", "distance_Å": 3.06, "neighbours": 4, "spins": "parallel", "J_meV": -43.3}, {"pair": "Cr2–Cr2", "distance_Å": 3.06, "neighbours": 4, "spins": "parallel", "J_meV": -52.7}, {"pair": "Mn3–Mn3", "distance_Å": 3.14, "neighbours": 1, "spins": "parallel", "J_meV": -88.3}]}, "ground_state": {"method": "r²SCAN", "program": "dft", "energy_above_hull_meV_per_atom": 34, "magnetic_order": "ferrimagnetic"}, "notes_on_the_results": {"notes": ["In this calculation it is a metal.", "All of one atom's couplings add up to: Cr1 +641, Cr2 +458, Mn1 +418, Mn2 +387, Mn3 +165 meV. In such a sum each counts as positive where it favours this order. The model fades them out between 12 and 24 Å, and each sum is of the faded ones, though the chief couplings are given whole. Couplings that aren't listed change these sums markedly. In the model, parallel spins lie 673 meV per spin above this order, with the structure held.", "Cooled in UppASD, the model ends in a spiral or canted state, 1.5 meV per spin below this order. That gain is 0.7% of the cooled state's energy. In that state the Cr2–Mn3 pairs at 2.60 Å that are opposed in this order have a mean cosine of −0.82, and the Mn3–Mn3 pairs at 3.06 Å that are parallel in this order have a mean cosine of +0.35.", "In a classical Monte Carlo (UppASD) the cooled state orders at 1310 K, against 1830 K in mean field. Since that state isn't the collinear order that was calculated, only the mean-field figure, which is nearly the same for both, is given as a value. In a ferrimagnet the Curie–Weiss temperature describes only the susceptibility far above the transition, and says little about the transition itself.", "The response is on a k-mesh of 648 points, with a smearing of 0.1 eV.", "A metal's distant couplings converge slowly. In our test on 142 metals of up to 16 atoms, by the force theorem, a k-mesh 1.5 times as fine, with the couplings faded out by 36 Å, changed the mean-field temperature by a median 1%. It changed those stiffnesses and magnon speeds that we would give as values by a median 3%, and one in ten by over 14%, and it reversed the order's stability against small turns in 9 of the metals."]}, "run_times": {"this_property": ["r²SCAN single point (10 atoms, 98 k-points, spin-polarised, light settings): 12 s on 4 vCPUs (AMD EPYC).", "r²SCAN single point with exchange couplings (10 atoms, 648 k-points, spin-polarised): 34 min on 8 vCPUs (Intel Xeon).", "UppASD, classical Heisenberg Monte Carlo temperature scan with the model's ground state (9 spins and 16,401 couplings per cell, supercells of some thousands of spins): 31 min on 4 vCPUs (AMD EPYC).", "Together these used 6.6 vCPU-hours."]}}